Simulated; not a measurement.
{"formula": "Rh5B4", "space_group": "P6_3/mmc", "property": "Bader charges", "method": {"name": "r²SCAN, with Bader's analysis of the density", "program": "our DFT code", "known_error": "In our tests on over 100 crystals, our DFT code's and VASP's mean charges of an element differed by 0.01 e in the median, and by about 0.3 e at most, in perchlorates, where our DFT code's match a calculation with all the electrons."}, "notes": ["Sites are numbered by element in the order of the structure's list, and are given only where an element's atoms differ by 0.05 e or more.", "A Bader charge is not an oxidation state: in a salt it's usually smaller, and in an alloy it also counts how the atoms share the space.", "Our own script averages the atoms' charges, and gives any maximum of the density on a bond between two like atoms of a non-metal or metalloid to those atoms.", "Electrons between the atoms, as in an electride, count as an atom's unless the density has a maximum there."], "structure": {"cell": {"a": 3.318, "c": 20.298}, "sites": [["Rh", "2c", "1/3", "2/3", 0.25], ["Rh", "4e", 0, 0, 0.1476], ["Rh", "4f", "1/3", "2/3", 0.0474], ["B", "4f", "1/3", "2/3", 0.5859], ["B", "4f", "1/3", "2/3", 0.6963]], "relaxed_in": "r²SCAN", "starting_structure": "a measured one from the Crystallography Open Database"}, "values": {"mean_charges_e": {"Rh": -0.13, "B": 0.16}, "charges_of_unlike_sites_e": {"Rh1": -0.06, "Rh2": -0.06, "Rh3": -0.22, "B1": 0.2, "B2": 0.12}, "mean_basin_volumes_Å3": {"Rh": 14.2, "B": 6.5}}, "ground_state": {"method": "r²SCAN", "program": "our DFT code", "energy_above_hull_meV_per_atom": 0, "magnetic_order": "none"}, "run_times": {"this_property": ["Our DFT code, r²SCAN single point with Bader charges (18 atoms, 675 k-points): 16 s on 16 vCPUs (AMD EPYC)."]}}